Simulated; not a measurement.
{"formula": "TmIr3B2", "space_group": "P6/mmm", "property": "Bader charges", "method": {"name": "r²SCAN, with Bader's analysis of the density", "program": "our DFT code", "known_error": "In our tests on ten compounds of lanthanides with 4f in the core, our DFT code's charge on the lanthanide was 0.03 to 0.08 e higher than VASP's, and no other element's differed by more."}, "notes": ["A Bader charge is not an oxidation state: in a salt it's usually smaller, and in an alloy it also counts how the atoms share the space.", "Our own script averages the atoms' charges, and gives any maximum of the density on a bond between two like atoms of a non-metal or metalloid to those atoms.", "Electrons between the atoms, as in an electride, count as an atom's unless the density has a maximum there.", "The values leave out spin–orbit coupling.", "The remaining notes are on the crystal's structure and ground state.", "Tm is calculated as trivalent, with its 4f electrons held in the core, so their moment and levels are left out. Its PAW file is pslibrary's, regenerated with an added f projector that was set by agreement with VASP.", "The ground state's values with spin–orbit coupling are our DFT code's without it, plus the changes that VASP finds in r²SCAN, since our DFT code can't add it with our PAW files that hold 4f electrons in the core."], "structure": {"cell": {"a": 5.42, "c": 3.112}, "sites": [["Tm", "1a", 0, 0, 0], ["Ir", "3g", 0.5, 0, 0.5], ["B", "2c", "1/3", "2/3", 0]], "relaxed_in": "r²SCAN", "starting_structure": "a calculated one from the Materials Project"}, "values": {"mean_charges_e": {"Tm": 1.76, "Ir": -0.62, "B": 0.06}, "mean_basin_volumes_Å3": {"Tm": 13.7, "Ir": 17.2, "B": 6.9}}, "ground_state": {"method": "r²SCAN", "program": "our DFT code", "energy_above_hull_meV_per_atom": 5, "magnetic_order_without_4f_moments": "none"}, "run_times": {"this_property": ["Our DFT code, r²SCAN single point with Bader charges (6 atoms, 1,296 k-points): 24 s on 4 vCPUs (AMD EPYC)."]}}